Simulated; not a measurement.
{"formula": "Tl2BiAsTe4", "space_group": "P2/m", "property": "refractive index and optical absorption", "method": {"name": "r²SCAN+rVV10 by independent particles, moved to HSE06's gap, without excitons, local fields, phonons or spin–orbit coupling", "program": "dft", "known_error": "In our test on PbTe, whose gap spin–orbit coupling nearly closes, this method falsely made it a solar cell of 28% efficiency."}, "notes": ["The remaining notes are on the crystal's structure and ground state.", "Without spin–orbit coupling, the gap in r²SCAN+rVV10 of a compound of Pb, Bi or Po can be far wider than the real one, as it is in PbTe and Bi₂Te₃.", "With spin–orbit coupling a gap in r²SCAN+rVV10 is usually too narrow, so it needn't be nearer the real one than the gap without."], "caution": "Some of these results are doubtful; see the notes after them.", "values": {"refractive_index_at_long_wavelengths": 5.36, "electronic_permittivity": 28.8, "refractive_index_at_589_nm": 6.29, "refractive_index_at_589_nm_by_polarisation": {"at 6° from c": 5.88, "nearly perpendicular to the bc plane": 6.35, "along b": 6.63}, "birefringence_at_long_wavelengths": 0.089, "birefringence_at_589_nm": 0.752, "abbe_number": null, "onset_of_direct_absorption_at_1_per_μm_eV": 0.81, "onset_above_band_gap_eV": 0.49, "onset_of_direct_absorption_at_10_per_μm_eV": 1.23, "direct_absorption_at_589_nm_per_μm": 120, "efficiency_of_an_ideal_solar_cell_0.5_μm_thick_by_direct_absorption_percent": 4.6}, "structure": {"cell": {"a": 7.628, "b": 4.381, "c": 8.19, "beta": 107.91}, "sites": [["Tl", "1a", 0, 0, 0], ["Tl", "1e", 0.5, 0.5, 0], ["Bi", "1f", 0, 0.5, 0.5], ["As", "1g", 0.5, 0, 0.5], ["Te", "2m", 0.257, 0, 0.7195], ["Te", "2n", 0.28, 0.5, 0.2911]], "relaxed_in": "r²SCAN+rVV10", "starting_structure": "a calculated one, made by putting other elements into a structure from the Materials Project or the Crystallography Open Database and relaxing it with the learned potential PET-OMat"}, "ground_state": {"method": "r²SCAN+rVV10", "program": "dft", "energy_above_hull_meV_per_atom": 27, "magnetic_order": "none"}, "notes_on_the_results": {"notes": ["Spin–orbit coupling takes much of HSE06's gap, so this spectrum, which lacks it, may be far from the real one.", "Every transition is moved up by 0.14 eV, which makes the least direct gap 0.36 eV, as in HSE06. The band gap in HSE06 is 0.32 eV, and without phonons nothing is absorbed between the two.", "The transition across r²SCAN+rVV10's least direct gap, at Γ, is weak: its Kane energy 2|p|²/m is 0.30 eV, as a mean over polarisations. The first transition at that point whose mean Kane energy is 1 eV or more lies 0.62 eV higher.", "Direct absorption that is under 1 per μm, but can still matter in a thick piece, begins at the least direct gap of 0.36 eV.", "Some polarisation reaches 1 per μm at 0.77 eV, and at 0.86 eV all of them do, a spread of 0.09 eV. The first polarisation lies nearly perpendicular to the bc plane and the last along b, 90° apart.", "Up to 7 eV, the mean ε₂, smoothed by 0.1 eV, has peaks of 69 at 2.0 eV and 3.0 at 5.7 eV.", "Light of 589 nm lies above the direct gap, so the index there is the real part of a complex one, which we haven't tested and which can change fast with the wavelength. The mean index doesn't rise from 656 nm to 486, where it is 8.08 and 3.57, so it has no Abbe number.", "Sunlight (AM1.5G) offers 68.8 mA/cm² above the band gap of 0.32 eV, of which a film 500 nm thick on a mirror, with no reflection at its front, absorbs 57.6. With only the radiative loss of a perfect absorber with that gap, a film's efficiency would be 4.6%.", "Local fields, which are strong in a molecule or a molecular ion, would lower the index most along its bonds, and can halve the birefringence. If p, d or f levels of Tl, Bi and Te form a band edge, spin–orbit coupling mixes them, which can brighten a weak or forbidden transition, though not one that parity forbids, and can shrink the spread between polarisations.", "Spin–orbit coupling, which is left out, leaves little or no band gap, and may move the onsets too. A solar cell's efficiency could be far from this one.", "The onsets share the error of HSE06's gap. In our tests on 27 semiconductors to which it gave under 1 eV, HSE06 missed the measured gap by 0.2 eV on average."]}, "run_times": {"this_property": ["HSE06 single point with band energies, 3 runs (8 atoms, 54 k-points): from 15 s (bands at 5 k-points) to 29 s (bands at 8 k-points) on 16 vCPUs, summing to 61 s.", "r²SCAN+rVV10 single point with independent-particle optics (8 atoms, 140 k-points, 70-point k-mesh for the optics, 106 bands, k·p interpolation between the k-points): 59 s on 4 vCPUs (Intel Xeon).", "r²SCAN+rVV10 single point with independent-particle optics (8 atoms, 140 k-points, 1 k-point for the optics, 12 empty bands): 27 s on 4 vCPUs (Intel Xeon).", "Together these used 22 vCPU-minutes."]}}